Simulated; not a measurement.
{"formula": "BaGa2O4", "space_group": "P6_322", "property": "Pockels effect", "method": {"name": "r²SCAN perturbation theory for χ⁽²⁾, the Raman tensors, the Born charges and the vibrations at Γ, in a clamped cell at 0 K and at low optical frequency", "program": "The DFT code, with our own scripts for combining those by Veithen, Gonze and Ghosez's formula", "known_error": "In our tests of χ⁽²⁾, from which the electrons' part follows, on 17 crystals with gaps over 1.5 eV in r²SCAN, a main entry was typically 15% from the one measured with infrared light and at worst 3 times it, in NaNO₂, and small entries were far rougher."}, "notes": ["The remaining notes are on the crystal's structure and ground state.", "The gap in r²SCAN is typically 20 to 30% too narrow, by our tests."], "values": {"largest_r_pm_per_V": null, "largest_n3r_pm_per_V": null, "largest_n3r_over_the_permittivity_along_the_field_pm_per_V": null, "refractive_indices_for_light_polarised": {"across c": 1.797, "along c": 1.78}}, "structure": {"cell": {"a": 5.311, "c": 9.127}, "sites": [["Ba", "2b", 0, 0, 0.25], ["Ga", "4f", "1/3", "2/3", 0.0502], ["O", "2c", "1/3", "2/3", 0.25], ["O", "6g", 0.3314, 0, 0]], "relaxed_in": "r²SCAN", "starting_structure": "a calculated one from the Open Quantum Materials Database"}, "ground_state": {"method": "r²SCAN", "program": "dft", "energy_above_hull_meV_per_atom": 29, "magnetic_order": "none"}, "notes_on_the_results": {"notes": ["No r is given. A vibration at Γ is imaginary, at 78i cm⁻¹, so in r²SCAN the crystal would distort, unless zero-point motion or heat holds it. The ions' response is given only at a minimum. That vibration's kinetic energy is 95% O. Moving the atoms along the vibration at 78i cm⁻¹ would lower the space group to C2, or further, depending on how its components are combined.", "The electrons' response keeps r²SCAN's own gap, which is about 3.7 eV on its k-mesh, though a mesh can miss the band edges. Symmetry forbids the electrons' part of r at low frequency.", "The remaining notes are on the crystal's structure and ground state.", "The crystal lies 29 meV per atom above another structure of this formula, one built by analogy with a form of BaFe₂O₄, in space group Cmc2_1."]}, "run_times": {"this_property": ["r²SCAN DFPT Raman tensors and χ⁽²⁾ with their ground state (14 atoms, 18 k-points, 75-point k-mesh for the density and further k-points of its own for the field's response): 43 s on 16 vCPUs (AMD EPYC).", "r²SCAN DFPT Γ-point phonons, permittivity and Born charges with their ground state (14 atoms, 75 k-points, further k-points of its own for the field's response): 34 s on 16 vCPUs (AMD EPYC).", "Together these used 21 vCPU-minutes."]}}